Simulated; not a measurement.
{"formula": "BaGa2Sn4", "space_group": "Cmmm", "property": "optical response and colour of a metal", "method": {"name": "r²SCAN", "program": "dft", "known_error": "In our tests on 21 metals, its reflectance near 633 nm missed the measured one by 4 percentage points in the median, but by 19 to 28 in copper, TiN and AuAl₂, and in an earlier test by 38 in VN."}, "notes": ["The spectrum is that of independent particles, without local fields or spin–orbit coupling. The free electrons' damping isn't calculated, but taken as 0.1 eV. The transitions between bands are smeared by 0.1 eV, and their lifetimes, which would smooth peaks and dips, are left out.", "A reflectance is a flat surface's at normal incidence, and the colour is that of its mirror reflection in daylight. They and ε are means over polarisations. The film is free-standing and has that mean ε, and the sunlight is AM1.5G. The sphere is far smaller than the wavelength, and a value for a range is a mean over photon energy.", "The lowest plasmon is taken as the first energy at which ε₁ rises through zero with an ε₂ under 2, or under 5 if that zero is sharp. The strongest peak of energy loss can lie far higher. Over 8 eV ε₁ often grazes zero, so the plasmon can be many eV wide, and another zero could have counted. Its energy hasn't been tested against measurement.", "The remaining notes are on the crystal's structure and ground state.", "r²SCAN puts grey tin, the reference for Sn, about 0.1 eV per atom too far below white tin, the metal (against the real difference in Mehl et al., arXiv:2010.07168). So a metal's formation energy can be about 0.1 eV too high for each Sn atom, as our fit to measured intermetallics also finds, with a wide scatter. That changes its energy above the hull only where elemental Sn is a competing phase."], "caution": "The crystal's structure or ground state is in some doubt; see the notes after the results.", "values": {"unscreened_plasma_energy_of_free_electrons_eV": 6.07, "least_unscreened_plasma_energy_over_polarisations_eV": 3.74, "polarisation_of_plasmon_and_onset": "along a", "lowest_plasmon_eV": 11.97, "interband_onset_eV": null, "reflectance_percent": {"450 nm": 70, "550 nm": 68, "633 nm": 71, "650 nm": 71}, "permittivity_at_633_nm": {"ε1": -13, "ε2": 19}, "interband_ε2": {"0.5 eV": 104, "0.75 eV": 73, "1 eV": 49, "1.25 eV": 36, "1.5 eV": 25, "2 eV": 18, "3 eV": 13, "5 eV": 4.5}, "plasmonic_quality_−ε1/ε2_at_633_nm": 0.68, "colour_CIELAB": {"L*": 86, "a*": 1, "b*": -1, "C*": 2}, "sunlight_absorbed_by_an_opaque_piece_percent": 26, "daylight_through_a_10_nm_film_percent": 21, "width_of_hyperbolic_range_eV": 0.0, "absorption_of_a_small_sphere_in_water_um2_per_um3": {"400 to 700 nm": 11, "700 to 1350 nm": 2.9}, "mean_interband_ε2_from_800_to_2500_nm": 54}, "structure": {"cell": {"a": 5.487, "b": 13.034, "c": 5.427}, "sites": [["Ba", "2a", 0, 0, 0], ["Ga", "4j", 0, 0.4, 0.5], ["Sn", "4i", 0, 0.297, 0], ["Sn", "4j", 0, 0.1761, 0.5]], "relaxed_in": "r²SCAN", "starting_structure": "a calculated one from the Alexandria database"}, "ground_state": {"method": "r²SCAN", "program": "dft", "energy_above_hull_meV_per_atom": 136, "magnetic_order": "none"}, "notes_on_the_results": {"notes": ["The free electrons' plasma energy is 6.07 eV (7.0 along a, 3.7 along b and 6.9 along c). The plasmon is given for light polarised along a, where the crystal conducts best. With the transitions between bands, the lowest plasmon lies at 11.97 eV, where that polarisation's ε₁ rises through zero and ε₂, with the free electrons' part, is 0.26.", "For light polarised along a, the ε₂ of the transitions between bands is already over 1 at 0.3 eV, the lowest energy that is looked at, so no onset is given. A clear window, in which it stays under 1 just above the plasmon, is looked for only where the plasmon lies under 5 eV.", "At 633 nm, by axis, ε is −26 + 14i along a, 4.9 + 24i along b and −18 + 19i along c. Depending on the polarisation, it reflects 84% along a, 54% along b and 74% along c, a contrast of 30 points.", "The absorption of a small sphere of it in water has no strong, clear peak between 0.5 and 5 eV, but rises to 105 μm² per μm³ by 5 eV. The sphere's plasmon needs ε₁ near −3.5 and a small ε₂.", "From 1.40 eV to 2.55 eV, ε₁ is negative for one polarisation and positive for another. But to count as hyperbolic it has to be larger in size than ε₂ in both, and no such range is 0.05 eV wide. Within that stretch it comes nearest at 2.00 eV, where ε is −24 + 13i along a, 5.2 + 24i along b and −17 + 19i along c.", "The remaining notes are on the crystal's structure and ground state.", "The crystal's relaxation moved far from the starting structure."]}, "run_times": {"this_property": ["r²SCAN single point with independent-particle optics (7 atoms, 320 k-points, 160-point k-mesh for the optics, 107 bands, k·p interpolation between the k-points): 79 s on 4 vCPUs (Intel Xeon)."]}}